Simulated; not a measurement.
{"formula": "Fe2AuAl3", "space_group": "P4/mmm", "property": "magnetic moments under pressure", "method": {"name": "r²SCAN, from cells of slightly less and more volume with the shape and atoms relaxed, at 0 K", "program": "dft", "known_error": "In our tests of r²SCAN on three strongly magnetic metals, the net moment's fall with pressure was within 12% of the measured one in two of them, but three times too small in YFe₂, and in 29 crystals whose d ln m/d ln V was 1 or more, another meta-GGA found no magnetic order in half, and typically differed by a factor of two in the rest."}, "notes": ["The values leave out spin–orbit coupling.", "The remaining notes are on the crystal's structure and ground state.", "r²SCAN puts the magnetic metals Cr, Fe and Co too low in energy beside many of their compounds, so one that has been made can seem unstable, most of all where that element is among its competing phases.", "r²SCAN can give a metal moments that are too large, or that the real one lacks, and can choose the wrong order."], "values": {"log_moment_slope_with_log_volume": 2.91, "hydrostatic_bulk_modulus_GPa": 127}, "structure": {"cell": {"a": 2.972, "c": 9.06}, "sites": [["Fe", "2g", 0, 0, 0.34], ["Au", "1a", 0, 0, 0], ["Al", "1d", 0.5, 0.5, 0.5], ["Al", "2h", 0.5, 0.5, 0.1982]], "relaxed_in": "r²SCAN", "starting_structure": "a calculated one from the Alexandria database"}, "ground_state": {"method": "r²SCAN", "program": "dft", "energy_above_hull_meV_per_atom": 119, "magnetic_order": "antiferromagnetic"}, "notes_on_the_results": {"notes": ["With 2% less and more volume (steps of 0.02 in ln V), and the shape and atoms relaxed, in the same magnetic order, the pressure changes by +2.66 and −2.43 GPa, which is a bulk modulus of 127 GPa. Each 1% of volume changes a by 0.31% and c by 0.38%.", "The integral of the spin density's size, which is 0.63 μB per atom, changes by −5.99% when squeezed and by +5.64% when stretched, so d ln m/d ln V is 2.91."]}, "run_times": {"this_property": ["r²SCAN relaxation in a fixed cell, 5 runs (12 atoms, 576 k-points, spin-polarised): from 13 s (2 steps) to 22 s (3 steps) on 16 vCPUs (Intel Xeon), summing to 95 s."]}}